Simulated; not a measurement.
{"formula": "Na5Al3F14", "space_group": "P4/mnc", "property": "relaxed structure and ground state", "method": {"name": "LDA", "program": "dft", "in_general": "The crystal is relaxed with density functional theory in a plane-wave PAW code, using LDA, the local density approximation, with spin. DFT starts from a learned potential's guess (PET-MAD or PET-OMat) where that lies near the starting structure, and from the starting structure too where the guess goes far. A few collinear magnetic orders are tried wherever a moment survives, and the relaxation keeps the starting symmetry unless such an order lowers it. All this is at 0 K, for perfectly ordered crystals, without zero-point energy, spin–orbit coupling, a Hubbard U or long-range dispersion forces.", "caveats": ["Its PAW files were made for PBE, and in tests two programs' LDA formation energies typically differed by 0.01 eV per atom, and by 0.02 in oxides."]}, "structure": {"cell": {"a": 6.841, "c": 10.176}, "sites": [["Na", "2a", 0, 0, 0], ["Na", "8g", 0.2182, 0.7182, 0.25], ["Al", "2b", 0, 0, 0.5], ["Al", "4c", 0, 0.5, 0], ["F", "4e", 0, 0, 0.3251], ["F", "8h", 0.2522, 0.5795, 0], ["F", "16i", 0.0436, 0.3183, 0.1219]], "relaxed_in": "LDA", "starting_structure": "a measured one from the Crystallography Open Database", "before_relaxation": {"space_group": "P4/mnc", "cell": {"a": 7.014, "c": 10.402}, "sites": [["Na", "2a", 0, 0, 0], ["Na", "8g", 0.2232, 0.7232, 0.25], ["Al", "2b", 0, 0, 0.5], ["Al", "4c", 0, 0.5, 0], ["F", "4e", 0, 0, 0.3289], ["F", "8h", 0.2523, 0.5642, 0], ["F", "16i", 0.0364, 0.3206, 0.1198]]}}, "values": {"volume_Å3_per_atom": 10.82, "density_g_per_cm3": 3.22, "formation_energy_eV_per_atom": -3.468, "band_gap_eV": 6.88, "least_direct_gap_eV": 6.91, "magnetic_order": "none"}, "measured": ["Measured at an unlisted temperature: a = 7.014 Å and c = 10.402 Å (Jacoboni et al., Journal of Solid State Chemistry, 1981; COD 9012139). The relaxed volume is 6.9% smaller. In the measured cell, the relaxed fractional coordinates put every atom within 0.11 Å of its measured place."], "notes_on_the_results": {"notes": ["Relaxed Na₅Al₃F₁₄: space group P4/mnc, 44 atoms in the primitive cell, 10.82 Å³ per atom, 3.22 g/cm³", "Neighbours: Na1 has 8 F at 2.52 Å [distorted NaF₈ cube]. Na2 has 8 F (4 at 2.20 to 2.23 and 4 at 2.55 to 2.73 Å) [2 more F at 3.26 Å]. Al1 and Al2 have 6 F at 1.78 to 1.81 Å [AlF₆ octahedron]. F1 has 1 Al at 1.78 Å and 4 Na at 2.55 Å. F2 has 2 Al at 1.78 and 1.81 Å (145° apart) and 2 Na at 2.73 Å. F3 has 1 Al at 1.78 Å and 3 Na (1 at 2.20, 1 at 2.23 and 1 at 2.52 Å). The shortest Na–Al distance is 3.31 Å, Al–Al 3.42 Å and Na–Na 3.45 Å.", "Formation energy: −3.468 eV per atom, from bcc Na (space group Im-3m), fcc Al (space group Fm-3m) and F₂ molecules.", "Magnetism: no moments survive from a start with parallel spins.", "Band gap (LDA): 6.88 eV, indirect, from M to Γ. The least direct gap is 6.91 eV, at Γ."]}, "run_times": {"this_calculation": ["The learned potential PET-MAD, first guess at the structure, which DFT may not use (44 atoms): 10 s on 4 vCPUs (Intel Xeon).", "LDA single point, 2 runs (44 atoms): 17 s (96 k-points) and 27 s (36 k-points, spin-polarised) on 4 vCPUs (AMD EPYC).", "LDA relaxation (44 atoms, 36 k-points, 6 steps): 12 s on 16 vCPUs (AMD EPYC).", "LDA single point with band energies (44 atoms, 36 k-points, bands at 33 k-points): 42 s on 16 vCPUs (Intel Xeon).", "LDA single point with band energies (44 atoms, 36 k-points, bands at 6 k-points): 11 s on 4 vCPUs (AMD EPYC).", "Together these used 19 vCPU-minutes."]}}